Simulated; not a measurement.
{"formula": "TaZn2", "space_group": "Fd-3m", "property": "electric field gradients and quadrupole couplings", "method": {"name": "r²SCAN", "program": "dft", "known_error": "In our tests on 74 crystals, 83 quadrupole couplings of various elements lay typically 10% from the measured ones, and within 25% four times in five, though small ones can be far off."}, "notes": ["The gradients are for atoms at rest. Vzz is the tensor's principal value of largest size. A coupling is the size of eQVzz/h, for the isotope's tabulated quadrupole moment Q (Stone, IAEA, INDC(NDS)-0833, 2021).", "Spin–orbit coupling is left out, which can move the gradients at and beside Ta. In our tests it moved some heavy elements' by next to nothing, and Bi's in Bi₂Se₃ by over half."], "values": {"sites": {"Ta": {"Vzz_1e21_V_per_m2": 0.0}, "Zn": {"Vzz_1e21_V_per_m2": 4.8, "asymmetry": 0.0, "Vzz_axis": "along ⟨111⟩", "isotope": "67Zn", "quadrupole_coupling_size_MHz": 14.2, "highest_NQR_line_MHz": 4.25}}}, "structure": {"origin_choice": 2, "cell": {"a": 7.039}, "sites": [["Ta", "8a", 0.125, 0.125, 0.125], ["Zn", "16d", 0.5, 0.5, 0.5]], "relaxed_in": "r²SCAN", "starting_structure": "a calculated one from the Open Quantum Materials Database"}, "ground_state": {"method": "r²SCAN", "program": "dft", "energy_above_hull_meV_per_atom": 0, "magnetic_order": "none"}, "notes_on_the_results": {"notes": ["Among the atoms of Zn, Vzz lies along 4 different directions."]}, "run_times": {"this_property": ["r²SCAN single point with electric field gradients, 2 runs (6 atoms): 11 s (13×13×13 k-mesh) and 21 s (17×17×17 k-mesh) on 4 vCPUs (Intel Xeon)."]}}